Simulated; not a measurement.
{"formula": "Ra2In2O5", "space_group": "Ima2", "property": "point defect", "of": {"defect": "In on Ra's site"}, "method": {"name": "r²SCAN supercell at one k-point, searched from several starting structures in PBEsol, relaxed in VASP, given its energies by single points in our DFT code, corrected for its size, and set against HSE06's band edges", "program": "VASP 6.6.1 for the supercells' structures, with our DFT code for their energies, our DFT code for the band edges and the permittivity, and pydefect 0.10.1 for the correction", "known_error": "This sort of defect wasn't checked systematically, but donors' levels deeper than 0.1 eV were 0.4 eV from measured ones on average, and anion vacancies' 0.6 eV; formation energies were 0.5 eV off for Schottky and Frenkel pairs, nearly all in halides, and a like calculation of neutral oxygen vacancies was 0.8 eV off. All those tests but the oxygen vacancies' had VASP's energies for the supercells, and not our DFT code's. The cells weren't relaxed again in our DFT code, which would usually change the energies only slightly."}, "notes": ["Charges from +1 to −1 were calculated, in a supercell of 72 atoms whose images lie 9.5 Å apart. There, at one mean-value k-point, away from Γ, VASP relaxed eleven defect structures with PBEsol, and then, with r²SCAN, the best at each charge that the defect held. A relaxation stops, often at its first step in the second functional, once it is predicted to gain under 4 meV more in the first or 8 meV in the second, and that gain is counted. One that runs out of steps may have up to 50 meV left. The size correction (after Kumagai and Oba) uses a static permittivity of 13.5 to 16.4 by axis.", "Only the nearest neighbours are listed, so longer bonds may be left out.", "The remaining notes are on the crystal's structure and ground state.", "Nearly all the compounds of Ra from which the hull is built are copies of like elements' compounds, so a missing competing phase is likelier than usual.", "The gap of an oxide of Zn, Cd, In or tetravalent Sn in r²SCAN is often half the real one."], "caution": "Some of these results are doubtful; see the notes after them.", "values": {"host_band_gap_eV": 1.89, "stable_charges": [1, 0], "transition_levels": [{"charges": "+1/0", "above_valence_band_eV": 1.87, "below_conduction_band_eV": 0.01, "kind": "shallow donor"}], "formation_energy_with_fermi_level_at_valence_band_top_eV": {"+1": -0.38, "0": 1.5}, "formation_energy_with_fermi_level_in_mid_gap_eV": 0.57, "growth_for_these_energies": {"favours_the_defect": "most", "chemical_potentials_from_elements_at_0_K_eV": {"In": -0.05, "Ra": -2.15}, "in_equilibrium_with": ["the phases into which the crystal would decompose, in its place", "solid Ra₃In₄O₉ (structure by analogy)", "solid Ra₃In₂O₆ (structure by analogy)", "solid RaIn₄ (structure by analogy)"]}, "opposite_growth": {"chemical_potentials_from_elements_at_0_K_eV": {"In": -3.1, "Ra": -4.18}, "in_equilibrium_with": ["the phases into which the crystal would decompose, in its place", "O₂ gas at 1000 K and 1 bar", "solid Ra₃In₄O₉ (structure by analogy)", "solid Ra₃In₂O₆ (structure by analogy)"], "adds_to_formation_energy_eV": 1.02}}, "structure": {"cell": {"a": 16.945, "b": 6.203, "c": 6.092}, "sites": [["Ra", "8c", 0.1112, 0.0101, 0], ["In", "4a", 0, 0, 0.4961], ["In", "4b", 0.25, 0.5599, 0.0163], ["O", "4b", 0.25, 0.6521, 0.3433], ["O", "8c", 0.0064, 0.7459, 0.2497], ["O", "8c", 0.1366, 0.0491, 0.4784]], "relaxed_in": "r²SCAN", "starting_structure": "a guess, made by putting other elements into another crystal's structure, with its cell estimated from like compounds, by learned potentials and a fit to DFT's volumes"}, "ground_state": {"method": "r²SCAN", "program": "our DFT code", "energy_above_hull_meV_per_atom": 10, "magnetic_order": "none"}, "notes_on_the_results": {"notes": ["Aligned by the mean electrostatic potential, HSE06's valence-band top lies 0.56 eV below r²SCAN's, and its conduction-band bottom 0.17 eV above r²SCAN's, whose gap is 1.15 eV with the supercell's settings. These values leave out spin–orbit coupling, which hardly changes the ground state's gap. Unless it is said below, a deep level stays put while those edges move, so its depth changes by that edge's shift.", "The formation energies and levels are from single points in our DFT code with r²SCAN, at the same k-point, on the structures that VASP relaxed: the perfect cell's and the defect's at charges of +1 and −1. The elements' energies are our DFT code's too, as the chemical potentials are. The structures, the spins, the orbitals that decide which states count and the band masses are VASP's. So are r²SCAN's own gap and band edges above.", "The level (+1/0) is shallow: no deeper state of its electron was found by a search that began in PBEsol, and a hydrogen-like model with a calculated band mass of 0.23 free-electron masses binds it by roughly 0.015 eV.", "At a charge of +1, it has 6 O at 2.21 to 2.36 Å, where Ra had 8 O at 2.73 to 3.22 Å (of which 2 O are now 3.32 to 3.74 Å away), and lies 0.5 Å off the site, and one O atom has moved 0.9 Å towards the defect's site.", "These energies put the crystal 10 meV per atom above its competing phases of other formulas, which is within the functional's error, so it is taken as level with them, which narrows the chemical potentials' range or fixes them.", "At a charge of −1 the extra electrons spread widely from each of the search's usual starting structures that settled in PBEsol, whose conduction band lies too low. So four distorted starting structures were relaxed again at a k-point where that band lies 0.81 eV higher. The lowest structure that kept those electrons localised was relaxed in r²SCAN at the usual k-point, and kept them there too.", "With the Fermi level at the valence-band top, the formation energy is 4.66 eV at a charge of −1. By these runs that charge is never stable, and in a larger cell the defect may not keep it.", "O₂ is taken as no richer than at 1000 K and 1 bar, and all else is at 0 K. With the Fermi level less than 0.38 eV above the valence-band top its energy is below zero, so it would form until it had pushed the Fermi level back."]}, "run_times": {"this_property": ["Our DFT code, r²SCAN single point, 4 runs: from 44 s (18 atoms, 32 k-points) to 3.2 min (72 atoms, 1 k-point, charged cell) on 4 vCPUs (Intel Xeon), summing to 9.5 min.", "Our DFT code, HSE06 single point with band energies (18 atoms, 32 k-points, bands at 1 k-point): 2.8 min on 32 vCPUs (Intel Xeon).", "Our DFT code, r²SCAN single point with band energies (18 atoms, 64 k-points, bands at 4 k-points): 84 s on 4 vCPUs (Intel Xeon).", "Our DFT code, r²SCAN DFPT Γ-point phonons, permittivity and Born charges with their ground state (18 atoms, 75 k-points, 192-point k-mesh for the field's response in a reduced basis): 44 min on 16 vCPUs (Intel Xeon).", "pydefect, finite-size charge corrections, 11 runs: 2 to 3 s each on 4 vCPUs, summing to 31 s.", "Its runs, timed or not, include those on the perfect crystal, and any on an element, but not those behind its hull of competing phases."]}}